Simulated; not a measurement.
{"formula": "Cs2AmTe3O12", "space_group": "R-3m", "property": "electric field gradients and quadrupole couplings", "method": {"name": "r²SCAN", "program": "dft", "known_error": "In our tests on 74 crystals, none a known magnet or with a U, 83 quadrupole couplings lay typically 10% from the measured ones, but small ones can be far off, and in four salts with nearly degenerate d orbitals Fe's Mössbauer splittings were mostly 1.6 to 3 times too large."}, "notes": ["The gradients are for atoms at rest. Vzz is the tensor's principal value of largest size. A coupling is the size of eQVzz/h, for the isotope's tabulated quadrupole moment Q (Stone, IAEA, INDC(NDS)-0833, 2021). A site's number counts its element's sites in the structure's order.", "Spin–orbit coupling is left out, which can move the gradients at and beside Am and Te. In our tests it moved some heavy elements' by next to nothing, and Bi's in Bi₂Se₃ by over half.", "The gradients are those of the magnetic state, whose order, uneven filling of the orbitals or slight distortion can give a site a gradient or an asymmetry that the structure's symmetry forbids. Where it makes a site's atoms differ, the largest is given. An NQR line leaves out the hyperfine field of that order, which would split it.", "The remaining notes are on the crystal's structure and ground state.", "Nearly all the compounds of Am from which the hull is built are copies of like elements' compounds, so a missing competing phase is likelier than usual.", "A partly filled 5f shell has several states in r²SCAN, and a calculation can end in one that is up to 0.1 eV per atom above the lowest, with another gap and another ranking of the magnetic orders. In our tests against measurement, r²SCAN bound trivalent americium too weakly, by about 0.8 eV for each Am atom, and tetravalent by 0.4. So it can make americium divalent where it really isn't.", "r²SCAN puts the filled 5f levels of americium too high and the empty ones too low, so the real gap may be much wider than r²SCAN's, as it was by 1.5 to 2 eV in our tests of three dioxides.", "With spin–orbit coupling a gap in r²SCAN is usually too narrow, so it needn't be nearer the real one than the gap without.", "r²SCAN can choose the wrong magnetic order, or give one to a crystal that really has none."], "caution": "The crystal's structure or ground state is in some doubt; see the notes after the results.", "structure": {"cell": {"a": 7.277, "c": 19.168}, "sites": [["Cs", "6c", 0, 0, 0.3793], ["Am", "3a", 0, 0, 0], ["Te", "9d", 0.5, 0, 0.5], ["O", "18h", 0.1308, 0.8692, 0.185], ["O", "18h", 0.1368, 0.8632, 0.9295]], "relaxed_in": "r²SCAN", "starting_structure": "a guess, made by putting other elements into another crystal's structure, with its cell estimated from like compounds, by learned potentials and a fit to DFT's volumes"}, "values": {"sites": {"Cs": {"Vzz_1e21_V_per_m2": -2.32, "asymmetry": 0.0, "isotope": "133Cs", "quadrupole_coupling_size_MHz": 0.193, "highest_NQR_line_MHz": 0.041}, "Am": {"Vzz_1e21_V_per_m2": null}, "Te": {"Vzz_1e21_V_per_m2": -18.2, "asymmetry": 0.3}, "O1": {"Vzz_1e21_V_per_m2": 14.5, "asymmetry": 0.53, "Vzz_axis": "at right angles to c", "isotope": "17O", "quadrupole_coupling_size_MHz": 8.97, "highest_NQR_line_MHz": 2.57}, "O2": {"Vzz_1e21_V_per_m2": 12.6, "asymmetry": 0.24, "Vzz_axis": "towards a neighbouring Te", "isotope": "17O", "quadrupole_coupling_size_MHz": 7.81, "highest_NQR_line_MHz": 2.32}}}, "ground_state": {"method": "r²SCAN", "program": "dft", "energy_above_hull_meV_per_atom": 0, "magnetic_order": "antiferromagnetic"}, "notes_on_the_results": {"notes": ["In 10²¹ V/m², Vzz comes out as −41.3 (asymmetry 0.00) at Am. That isn't given as a value, since the f shell may be partly filled, and this calculation can't be relied on for which of its orbitals are filled.", "By Löwdin's projections, O1's p orbital along the axis of Vzz holds 1.44 electrons, and the two across it 1.81 each on average; O2's p orbital along the axis of Vzz holds 1.44 electrons, and the two across it 1.76 each on average. These counts move charge from anions to cations, so they compare only between sites with like neighbours, and to about 0.03 electron. In our tests such counts followed large changes of a gradient, but not always those of about 10%.", "The remaining notes are on the crystal's structure and ground state.", "The ground state's moments on americium are the spins alone, without the orbital moments that spin–orbit coupling brings. The real moments on americium, and their order, may be quite different, or they may vanish.", "The ground state's band edges weren't searched for again with spin–orbit coupling, so its gap with that may be too wide."]}, "run_times": {"this_property": ["r²SCAN single point with electric field gradients (36 atoms, 100 k-points, spin-polarised): 58 s on 16 vCPUs (Intel Xeon).", "r²SCAN single point (36 atoms, 100 k-points, spin-polarised): 86 s on 16 vCPUs (Intel Xeon).", "Together these used 38 vCPU-minutes."]}}